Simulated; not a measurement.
{"formula": "Sc2NpO6", "space_group": "P4_2/mnm", "property": "altermagnetism and spin splitting", "method": {"name": "r²SCAN+U (U = 1 eV on Np)", "program": "dft", "known_error": "Its classing of a given order agreed with a second analysis for all 137 antiferromagnets in our tests, so it is as sure as the calculated order and structure."}, "notes": ["These values belong to the calculated collinear order, which may well not be the real one, and another order would have others.", "In the calculated order, spins are opposed in half of the Np–Np pairs at 4.86 Å and in half at 5.96 Å. The real crystal's pattern can be another.", "The values leave out spin–orbit coupling.", "The remaining notes are on the crystal's structure and ground state.", "The moments on neptunium are the spins alone, without the orbital moment, which opposes the spin and is usually as large or larger. The real moments on neptunium, and their order, may be quite different, or they may vanish.", "With spin–orbit coupling a gap in r²SCAN+U is usually too narrow, so it needn't be nearer the real one than the gap without.", "r²SCAN+U can choose the wrong magnetic order, or give one to a crystal that really has none."], "caution": "The crystal's structure or ground state is in some doubt; see the notes after the results.", "values": {"is_altermagnet": false, "largest_spin_moment_within_a_sphere_μB": 1.06, "best_other_order_less_best_altermagnet_meV_per_magnetic_atom": -1.2}, "structure": {"cell": {"a": 4.855, "c": 9.746}, "sites": [["Sc", "4e", 0, 0, 0.3354], ["Np", "2a", 0, 0, 0], ["O", "4f", 0.3038, 0.3038, 0], ["O", "8j", 0.3093, 0.3093, 0.3369]], "relaxed_in": "r²SCAN+U (U = 1 eV on Np)", "starting_structure": "a calculated one from the Alexandria database"}, "ground_state": {"method": "r²SCAN+U", "program": "dft", "energy_above_hull_meV_per_atom": 0, "magnetic_order": "antiferromagnetic"}, "notes_on_the_results": {"notes": ["It isn't an altermagnet, since a translation takes one spin's atoms to the other's, which makes the two spins' bands the same at every k-point. Of the orders that were searched, the best altermagnet lies 1.2 meV per Np higher. That compares the best order of each sort on the structure and k-points of the search's rougher runs, and so leaves out what each gains by relaxing.", "The remaining notes are on the crystal's structure and ground state.", "The ground state's band edges weren't searched for again with spin–orbit coupling, so its gap with that may be too wide."]}}